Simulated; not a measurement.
{"formula": "MnNbO4", "space_group": "Pm", "property": "relaxed structure and formation energy", "method": {"name": "r²SCAN+U (U = 1.7 eV on Mn)", "program": "dft", "known_error": "On oxides and halides with a U in our tests, it missed measured formation enthalpies by 0.03 eV per atom and volumes by 1% on average. Its competing phases and elements may have used any of our builds. Put on one zero, their energies agreed within 0.13 meV per atom in nine of ten, but about one magnetic run in fifty ended in another state."}, "notes": ["A learned potential took the relaxation's first steps, and DFT finished it. No distortion of lower symmetry was looked for, except any that an order of spins or orbitals brings, so the crystal may be unstable against one.", "The hull is built from a list of measured and predicted phases of these elements, in the same method. Most of those were relaxed by a learned potential and then loosely by DFT, which in a few left the potential's cell as it was.", "The energies of the metals with a U, and of O₂, F₂ and Cl₂, each have a shift that is fitted to measured formation enthalpies.", "A label such as Nb1 counts that element's sites, in the structure's order.", "The formation energy is relative to Mn's fitted energy, bcc Nb and O₂'s fitted energy.", "In our tests on oxides, the gap in r²SCAN with a U missed measured ones by 0.5 eV on average, and was about as often too wide as too narrow.", "r²SCAN+U can choose the wrong magnetic order, or give one to a crystal that really has none."], "caution": "Some of these results are doubtful; see the notes after them.", "structure": {"cell": {"a": 4.607, "b": 5.727, "c": 5.388, "beta": 96.54}, "sites": [["Mn", "2c", 0, 0.2426, 0], ["Nb", "1a", 0.4553, 0, 0.5294], ["Nb", "1b", 0.9366, 0.5, 0.4847], ["O", "1a", 0.2106, 0, 0.1843], ["O", "1a", 0.7684, 0, 0.8295], ["O", "1b", 0.1718, 0.5, 0.1928], ["O", "1b", 0.8071, 0.5, 0.8226], ["O", "2c", 0.2468, 0.246, 0.6523], ["O", "2c", 0.7154, 0.2468, 0.3615]], "relaxed_in": "r²SCAN+U (U = 1.7 eV on Mn)", "before_relaxation": {"source": "a calculated one from the Alexandria database", "space_group": "Pm", "cell": {"a": 4.694, "b": 5.841, "c": 5.483, "beta": 97.24}, "sites": [["Mn", "2c", 0, 0.2437, 0], ["Nb", "1a", 0.4477, 0, 0.5353], ["Nb", "1b", 0.9275, 0.5, 0.4832], ["O", "1a", 0.2042, 0, 0.1881], ["O", "1a", 0.7656, 0, 0.8317], ["O", "1b", 0.1673, 0.5, 0.198], ["O", "1b", 0.8063, 0.5, 0.8228], ["O", "2c", 0.2417, 0.2446, 0.6563], ["O", "2c", 0.7058, 0.248, 0.3662]]}}, "values": {"formation_energy_eV_per_atom": -2.534, "energy_above_hull_meV_per_atom": 70, "band_gap_eV": 1.91, "gap_is_direct": false, "least_direct_gap_eV": 2.09, "density_g_per_cm3": 4.98, "volume_Å3_per_atom": 11.77, "magnetic_order": "antiferromagnetic", "kind_of_order_is_decided_in_this_method": true, "net_moment_μB_per_formula_unit": 0.0, "dimensions_of_bonding": 3, "is_polar": true, "nearest_neighbours_Å": {"Nb–O": 1.85, "Mn–O": 1.91}, "neighbours": {"Mn": "6 O (4 at 1.91 to 1.92 and 2 at 2.30 to 2.47 Å) [MnO₆ octahedron, uneven bonds, angles 78 to 103°]", "Nb1 and Nb2": "6 O at 1.85 to 2.16 Å [NbO₆ octahedron, uneven bonds, angles 83 to 103°]", "O1, O2, O3 and O4": "2 Mn at 1.91 to 1.92 Å and 1 Nb at 1.98 to 2.06 Å", "O5 and O6": "2 Nb (1 at 1.85 to 1.87 and 1 at 2.12 to 2.16 Å) and 1 Mn at 2.30 to 2.47 Å"}, "shortest_distances_of_other_pairs_Å": {"Mn–Mn": 2.78, "Mn–Nb": 3.04, "Nb–Nb": 3.65}, "lowest_mixture_of_other_formulas": [{"formula": "MnNb2O6", "space_group": "Pbcn", "share_of_atoms": 0.75, "formation_energy_eV_per_atom": -2.861, "structure_is_from": "the Materials Project"}, {"formula": "MnO2", "space_group": "P4_2/mnm", "share_of_atoms": 0.25, "formation_energy_eV_per_atom": -1.836, "structure_is_from": "the Materials Project"}], "energy_above_that_mixture_meV_per_atom": 70}, "measured": ["Measured on MnNbO4 (rutile, P42/mnm): density 5.02 g/cm³ (293 K, pycnometry)."], "notes_on_the_results": {"notes": ["Through its 6 O, Mn shares edges with 2 Mn and 2 Nb, and corners with 4 Nb. Through its 6 O, Nb1 shares corners with 8 Mn and 4 Nb (Nb–O–Nb 133 to 135°). Through its 6 O, Nb2 shares edges with 4 Mn, and corners with 4 Nb (Nb–O–Nb 133 to 135°).", "Another structure of this formula, one built by analogy in space group Cmmm, lies 50 meV per atom below the crystal. That structure has a formation energy of −2.585 eV per atom and 11.4 Å³ per atom, and is listed with 6 atoms in its primitive cell. On its own mesh of k-points, that structure's gap is 1.3 eV in r²SCAN+U (a full calculation may find another magnetic order, and a gap that differs by about 1 eV).", "Occupations of the d shells' natural orbitals, out of 1 for each spin, with U = 1.7 eV on Mn: Mn, majority 0.99 × 3, 0.98, 0.45 and minority 0.26, 0.13, 0.09, 0.08, 0.07.", "The electrons with a U may settle in several states, and this is the lowest that a search found in this cell.", "The band gap is indirect, from the zone-boundary point k = (0, 0.5, 0.5) to the zone-boundary point k = (0.5, 0.5, 0). The least direct gap lies at the zone-boundary point k = (0, 0.5, 0.5). Here k is in the reciprocal axes of the conventional cell."]}, "run_times": {"relaxation_and_ground_state": ["The learned potential PET-OMat, first guess at the structure, which DFT may not use (12 atoms): 11 s on 4 vCPUs (AMD EPYC).", "r²SCAN+U single point, 23 runs (spin-polarised): from 16 s (12 atoms, 48 k-points, light settings) to 36 s (12 atoms, 60 k-points) on 4 vCPUs (Intel Xeon), summing to 10 min.", "r²SCAN+U single point, 2 runs (12 atoms, 280 k-points, spin-polarised): 36 to 39 s each on 16 vCPUs (Intel Xeon).", "r²SCAN+U search for the lowest filling of the orbitals, 2 runs (12 atoms, 24 k-points, spin-polarised, light settings): 23 to 45 s each on 4 vCPUs (Intel Xeon).", "r²SCAN+U relaxation, 2 runs (12 atoms, 60 k-points, spin-polarised): 19 s (8 steps) and 21 s (6 steps) on 16 vCPUs (Intel Xeon).", "r²SCAN+U single point with band energies, 3 runs (12 atoms, 280 k-points, spin-polarised): from 36 s (bands at 30 k-points) to 51 s (bands at 231 k-points) on 16 vCPUs (Intel Xeon), summing to 2.2 min.", "Together these used 1.9 vCPU-hours."]}}